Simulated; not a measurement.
{"material": "amorphous SiO₂/largely crystalline HfO₂ with an oxide layer of 75% Al and 25% Gd", "family": "dipole layers between amorphous silica and largely crystalline hafnia", "design": {"dopant": "Al", "codopant": "Gd", "share": 25}, "added_cations_1e14_per_cm2": {"Al": 5.44, "Gd": 1.81}, "method": "Learned potentials made this structure. NEP89 quenched the two films, and PET-MAD relaxed them, and then, with every mass set to 25 u, melted the middle of the stack at 5000 K, held it at 3200 K for 4.5 ps, cooled it to 1400 K in 9 ps and then to 100 K, and relaxed it. r²SCAN in VASP at 420 eV (PAW, Γ point, dipole correction) then relaxed it for up to 12 steps, towards 0.12 eV/Å. Atoms tagged 0 stayed where the potentials put them, and those tagged 2 moved as one body. A threshold shift is the vacuum step of a blank, which is the same stack with a layer of HfO₂, less this stack's. The learned potential is poor for open 4f shells, so it melted Y in place of Gd, and only the DFT relaxation tells the two apart. There Gd is trivalent, with its 4f electrons held in the core, so their levels are left out of the gap. Our DFT code has no PAW file of Eu, Gd or Yb with 4f in the core, so VASP calculated these cells. The undoped ones are our DFT code's.", "check_against_measurements": "This method missed its check: for six elements, differences between mean shifts were 0.32 V off, where 0.25 was allowed and predicting no change gives 0.44. That supports a large change's direction, and not its size. The other quantities are unchecked. Measured with Al alone, in other stacks: +40 mV for each 10¹⁴/cm² (Suarez-Segovia et al., IEEE Electron Device Letters), and +0.12 V for 0.56 nm of its oxide (Zheng et al., IEEE Transactions on Electron Devices, 2022). Measured with Gd alone, in other stacks: about −0.35 V from a cap of unknown dose, though +0.11 V without the gate's silicon overlayer (Caraveo-Frescas et al., Applied Physics Letters, 2012).", "limits": "There is no silicon channel, gate metal or fixed charge, and the layer was put at the interface by hand. The potentials have no explicit long-range electrostatics. PET-MAD's energies favour large dipoles more than r²SCAN's do, so it probably exaggerates differences between layers. The slab's free faces can set its gap. The melt's height is fixed by an assumed volume for each oxide, which the added thickness mostly repeats.", "note": "This is one small glass. Its step scatters from glass to glass by 0.6 to 1.2 V, depending on the layer, so only the mean of many is a prediction. A state's shares are of its weight inside VASP's PAW spheres, and another division would give other shares.", "zero_of_the_shifts": "The blank only adds HfO₂ to HfO₂, which should shift nothing, yet its vacuum step lies 0.26 ± 0.05 V from that of the stack with no layer, for an unknown cause. So the zero of these shifts is unsure by about that much, and those from the blank were mostly more negative than the measured ones. This layer's mean shift is negative from the blank and positive from the stack with no layer, so the calculation doesn't show which way it moves a threshold.", "threshold_shift_of_all_cells_V": {"mean": -0.094, "standard_error": 0.076, "cells": 127, "mean_from_the_stack_with_no_layer": 0.171}, "r2SCAN": {"vacuum_step_hafnia_less_silica_eV": -2.016, "slab_gap_eV": 3.809, "highest_filled_state_shares": {"Si": 0.0, "O": 0.98, "Hf": 0.01, "Gd": 0.0, "Al": 0.01}, "lowest_empty_state_shares": {"Si": 0.0, "O": 0.14, "Hf": 0.86, "Gd": 0.0, "Al": 0.0}, "threshold_shift_V": 0.473, "largest_force_left_eV_per_angstrom": 0.288, "dopants": {"Al": {"effective_coordination_number": 3.89, "oxygen_bond_angstrom": 1.779, "share_of_its_oxygens_on_Si": 0.48, "share_of_its_oxygens_on_Hf": 0.48}, "Gd": {"effective_coordination_number": 6.85, "oxygen_bond_angstrom": 2.385, "share_of_its_oxygens_on_Si": 0.38, "share_of_its_oxygens_on_Hf": 0.69}}, "Si_O_Si_bridges": 42, "oxygens_on_one_Si": 12, "O_O_bonds": 0}, "structure_from_the_learned_potentials": {"cell_angstrom": [10.5, 10.5, 28.0], "elements": "Si O Si Si Si O O O O Si O O Si O O O O O Si O O Si O O Si Si O Si O Si O O O O Si O O Si O Si O O O Si Si O Si Si Si O Si O O O Si O O O O O O O O Si O O O O O Si O O Hf O Hf O O O O O O Hf O O O Hf Hf O Hf O O Hf Hf Hf O O Hf O Hf O O Hf Hf Hf O Hf O O O Hf O O Hf Hf Hf O O O O O O Hf O O Hf O O O O O O O O O O Hf O O Hf Hf O O O O O O O O Gd O O Gd Al Al Al Al O O Al Al O O O O", "tags": "00001001110001000001110011011001110110111000011011000011100110111100100022121212221221212222211121112112212222112212212112211122222111111211111111111111111111111111", "positions_angstrom": [[8.664, 9.329, 6.096], [10.185, 8.838, 6.035], [7.684, 6.596, 5.949], [7.259, 2.282, 8.375], [7.385, 4.051, 14.451], [2.057, 10.131, 6.017], [5.978, 1.662, 7.581], [3.889, 5.555, 12.069], [7.161, 2.705, 15.337], [2.801, 2.405, 8.954], [9.453, 3.037, 5.102], [3.985, 9.291, 7.492], [4.941, 5.082, 6.122], [10.25, 0.007, 9.149], [10.035, 4.465, 7.351], [1.264, 8.725, 8.081], [8.048, 9.364, 7.616], [1.68, 3.224, 8.148], [7.469, 8.053, 8.415], [3.584, 9.34, 12.518], [3.797, 7.261, 9.69], [2.049, 9.672, 12.218], [6.226, 5.941, 5.606], [8.746, 0.332, 5.486], [5.333, 4.334, 8.995], [4.616, 6.446, 10.89], [8.416, 2.32, 7.26], [9.278, 0.908, 10.099], [4.202, 3.192, 9.182], [5.539, 1.998, 6.035], [4.389, 0.881, 5.765], [8.821, 4.116, 13.754], [10.498, 7.974, 10.274], [7.815, 1.296, 9.52], [3.386, 0.126, 6.806], [2.117, 2.348, 10.45], [0.628, 4.559, 9.911], [2.026, 5.938, 5.97], [8.995, 10.429, 11.351], [7.972, 9.18, 11.376], [6.826, 3.718, 8.891], [6.88, 1.986, 5.113], [7.811, 8.13, 5.348], [4.512, 8.522, 8.793], [0.859, 4.606, 8.265], [9.978, 2.281, 10.524], [0.77, 3.191, 10.863], [1.22, 8.806, 6.459], [4.71, 5.124, 13.435], [5.539, 5.33, 10.21], [9.922, 4.499, 5.722], [8.8, 5.603, 5.327], [1.813, 5.718, 7.57], [5.887, 7.891, 8.275], [10.342, 7.535, 11.83], [0.697, 3.349, 12.544], [6.677, 9.61, 12.206], [4.932, 5.23, 7.726], [3.539, 5.602, 5.504], [1.827, 9.697, 10.589], [1.549, 0.524, 12.871], [0.9, 5.006, 5.206], [4.821, 9.609, 9.949], [0.719, 9.237, 9.509], [7.79, 8.403, 9.956], [0.036, 5.998, 12.128], [4.967, 3.49, 5.811], [1.839, 7.519, 5.716], [8.787, 8.031, 12.26], [8.409, 1.913, 5.688], [7.998, 6.759, 7.563], [3.024, 1.074, 8.05], [6.017, 5.524, 21.372], [7.128, 3.774, 21.082], [4.264, 0.381, 18.733], [9.85, 0.272, 20.884], [5.004, 6.489, 14.293], [7.459, 2.025, 22.896], [5.878, 3.802, 17.349], [4.65, 2.021, 22.848], [9.849, 3.767, 20.88], [3.352, 0.271, 22.471], [0.985, 8.368, 12.761], [1.88, 0.27, 21.079], [7.13, 0.276, 21.082], [0.678, 7.409, 14.89], [0.765, 2.021, 21.361], [1.644, 2.406, 15.168], [0.767, 9.021, 21.363], [2.208, 9.022, 22.893], [2.208, 2.024, 22.887], [8.605, 3.771, 22.469], [0.767, 5.52, 21.362], [9.634, 3.725, 18.844], [0.24, 0.629, 17.127], [7.245, 5.364, 15.461], [6.018, 9.025, 21.37], [6.246, 4.491, 13.297], [9.521, 7.339, 18.625], [5.712, 5.618, 19.22], [4.601, 0.274, 20.888], [4.189, 7.322, 18.873], [1.675, 5.489, 17.754], [8.604, 0.274, 22.471], [7.461, 5.522, 22.898], [1.716, 2.105, 17.339], [9.902, 2.022, 22.84], [4.651, 5.523, 22.846], [1.879, 7.271, 21.08], [6.014, 2.025, 21.371], [7.973, 7.378, 17.217], [3.162, 5.357, 19.161], [3.353, 7.27, 22.472], [3.35, 3.771, 22.471], [9.566, 0.273, 18.763], [9.848, 7.27, 20.88], [4.651, 9.021, 22.843], [2.695, 7.156, 17.583], [2.208, 5.521, 22.892], [9.433, 6.789, 14.395], [0.453, 1.985, 19.244], [8.607, 7.272, 22.471], [7.461, 9.028, 22.897], [1.176, 5.239, 14.7], [4.428, 3.793, 18.803], [0.377, 3.804, 17.34], [4.6, 7.272, 20.887], [9.903, 5.52, 22.837], [4.6, 3.772, 20.888], [1.88, 3.773, 21.075], [9.903, 9.017, 22.839], [8.422, 5.308, 18.545], [0.366, 9.028, 19.065], [2.794, 8.115, 15.31], [2.928, 0.486, 17.129], [6.838, 9.073, 17.329], [0.368, 5.577, 19.292], [7.129, 7.275, 21.087], [6.836, 1.964, 17.158], [6.781, 5.697, 17.4], [5.255, 7.177, 17.1], [0.075, 9.154, 15.545], [8.429, 2.126, 18.432], [2.884, 4.004, 16.875], [3.157, 2.217, 18.859], [0.276, 6.954, 17.03], [3.825, 4.057, 14.191], [3.247, 9.155, 18.994], [7.275, 7.24, 13.966], [5.556, 7.455, 11.716], [6.166, 8.619, 15.33], [1.8, 9.139, 17.226], [10.35, 4.86, 13.439], [2.405, 3.984, 15.099], [9.698, 0.167, 15.688], [0.745, 1.784, 13.722], [5.748, 8.956, 19.1], [5.65, 0.344, 17.204], [5.066, 9.17, 11.614], [4.53, 7.743, 15.417], [8.21, 0.115, 16.735], [5.72, 2.018, 19.199], [8.387, 9.139, 18.859], [9.77, 1.229, 14.391]]}, "structure_after_r2SCAN": {"cell_angstrom": [10.5, 10.5, 28.0], "elements": "Si O Si Si Si O O O O Si O O Si O O O O O Si O O Si O O Si Si O Si O Si O O O O Si O O Si O Si O O O Si Si O Si Si Si O Si O O O Si O O O O O O O O Si O O O O O Si O O Hf O Hf O O O O O O Hf O O O Hf Hf O Hf O O Hf Hf Hf O O Hf O Hf O O Hf Hf Hf O Hf O O O Hf O O Hf Hf Hf O O O O O O Hf O O Hf O O O O O O O O O O Hf O O Hf Hf O O O O O O O O Gd O O Gd Al Al Al Al O O Al Al O O O O", "tags": "00001001110001000001110011011001110110111000011011000011100110111100100022121212221221212222211121112112212222112212212112211122222111111211111111111111111111111111", "positions_angstrom": [[8.664, 9.329, 6.096], [10.185, 8.838, 6.035], [7.684, 6.596, 5.949], [7.259, 2.282, 8.375], [7.03, 4.15, 14.216], [2.057, 10.131, 6.017], [5.978, 1.662, 7.581], [3.567, 5.657, 11.926], [6.704, 2.819, 15.076], [2.789, 2.402, 8.967], [9.453, 3.037, 5.102], [3.985, 9.291, 7.492], [4.941, 5.082, 6.122], [10.213, 0.046, 9.084], [10.035, 4.465, 7.351], [1.264, 8.725, 8.081], [8.048, 9.364, 7.616], [1.68, 3.224, 8.148], [7.469, 8.053, 8.415], [3.442, 9.35, 12.528], [3.73, 7.288, 9.621], [1.899, 9.723, 12.216], [6.226, 5.941, 5.606], [8.746, 0.332, 5.486], [5.323, 4.324, 8.994], [4.473, 6.462, 10.832], [8.416, 2.32, 7.26], [9.257, 0.935, 10.056], [4.203, 3.17, 9.171], [5.539, 1.998, 6.035], [4.389, 0.881, 5.765], [8.466, 4.159, 13.521], [10.396, 8.021, 10.159], [7.777, 1.29, 9.52], [3.386, 0.126, 6.806], [2.09, 2.402, 10.465], [0.606, 4.6, 9.891], [2.026, 5.938, 5.97], [8.947, 10.456, 11.307], [7.895, 9.24, 11.341], [6.826, 3.721, 8.914], [6.88, 1.986, 5.113], [7.811, 8.13, 5.348], [4.512, 8.522, 8.793], [0.859, 4.606, 8.265], [9.963, 2.304, 10.454], [0.722, 3.25, 10.851], [1.22, 8.806, 6.459], [4.321, 5.195, 13.311], [5.422, 5.322, 10.232], [9.922, 4.499, 5.722], [8.8, 5.603, 5.327], [1.813, 5.718, 7.57], [5.887, 7.891, 8.275], [10.199, 7.558, 11.688], [0.539, 3.421, 12.497], [6.588, 9.595, 12.204], [4.932, 5.23, 7.726], [3.539, 5.602, 5.504], [1.734, 9.756, 10.582], [1.362, 0.551, 12.9], [0.9, 5.006, 5.206], [4.78, 9.607, 9.964], [0.674, 9.282, 9.46], [7.712, 8.432, 9.952], [-0.097, 6.031, 12.007], [4.967, 3.49, 5.811], [1.839, 7.519, 5.716], [8.683, 8.068, 12.189], [8.409, 1.913, 5.688], [7.998, 6.759, 7.563], [3.024, 1.074, 8.05], [5.316, 5.76, 21.012], [6.428, 4.011, 20.721], [3.666, 0.578, 18.405], [9.149, 0.508, 20.524], [4.535, 6.542, 14.21], [6.758, 2.261, 22.535], [5.271, 4.021, 17.014], [3.95, 2.258, 22.487], [9.148, 4.003, 20.52], [2.652, 0.508, 22.11], [0.795, 8.423, 12.644], [1.18, 0.507, 20.718], [6.43, 0.513, 20.722], [0.268, 7.597, 14.686], [0.064, 2.258, 21.001], [1.19, 2.557, 15.028], [0.066, 9.258, 21.003], [1.508, 9.259, 22.533], [1.507, 2.26, 22.527], [7.904, 4.008, 22.108], [0.066, 5.756, 21.002], [9.005, 3.958, 18.494], [-0.345, 0.788, 16.823], [6.905, 5.449, 15.252], [5.317, 9.262, 21.01], [5.874, 4.646, 13.116], [8.885, 7.55, 18.294], [5.055, 5.841, 18.862], [3.9, 0.511, 20.527], [3.567, 7.514, 18.516], [1.06, 5.691, 17.405], [7.903, 0.51, 22.11], [6.76, 5.759, 22.538], [1.107, 2.287, 17.121], [9.202, 2.259, 22.48], [3.95, 5.759, 22.486], [1.178, 7.508, 20.72], [5.314, 2.261, 21.011], [7.381, 7.586, 16.863], [2.508, 5.588, 18.838], [2.652, 7.507, 22.112], [2.65, 4.008, 22.11], [8.906, 0.48, 18.41], [9.147, 7.507, 20.52], [3.95, 9.258, 22.483], [2.131, 7.322, 17.185], [1.507, 5.758, 22.532], [9.14, 6.663, 14.158], [-0.216, 2.21, 18.906], [7.906, 7.508, 22.111], [6.76, 9.264, 22.537], [0.85, 5.428, 14.687], [3.758, 4.01, 18.433], [-0.203, 4.003, 17.03], [3.899, 7.508, 20.527], [9.202, 5.756, 22.477], [3.899, 4.008, 20.528], [1.179, 4.01, 20.715], [9.202, 9.253, 22.479], [7.782, 5.537, 18.239], [-0.295, 9.26, 18.759], [2.284, 8.358, 14.994], [2.342, 0.705, 16.853], [6.228, 9.284, 17.005], [-0.27, 5.793, 18.933], [6.428, 7.512, 20.727], [6.211, 2.178, 16.869], [6.179, 5.908, 17.078], [4.708, 7.457, 16.793], [-0.581, 9.277, 15.188], [7.802, 2.358, 18.102], [2.377, 4.153, 16.7], [2.527, 2.398, 18.621], [-0.304, 7.207, 16.771], [3.452, 4.087, 14.031], [2.629, 9.342, 18.67], [6.888, 7.329, 13.741], [5.402, 7.454, 11.729], [5.666, 8.802, 14.987], [1.201, 9.358, 16.959], [9.927, 5.101, 13.427], [2.011, 4.094, 14.914], [9.125, 0.339, 15.367], [0.428, 1.871, 13.551], [5.109, 9.2, 18.778], [5.061, 0.539, 16.878], [4.944, 9.203, 11.632], [4.021, 7.973, 15.077], [7.644, 0.307, 16.433], [5.072, 2.243, 18.847], [7.742, 9.344, 18.524], [9.376, 1.373, 14.073]]}, "run_times": ["melt and quench of 2 cells with the learned potential PET-MAD, 64 runs (164 atoms): 2,095 to 5,584 s each on 4 vCPUs (AMD EPYC, Intel Xeon).", "r²SCAN relaxation in VASP, 128 runs (164 atoms): 663 to 18,390 s each on 16 vCPUs (AMD EPYC, Intel Xeon).", "HSE06 single point in VASP, 4 runs (164 atoms): 1,049 to 1,639 s each on 16 vCPUs (AMD EPYC, Intel Xeon)."]}